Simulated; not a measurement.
{"series": "Ions by the loss of NHtBu from SiFₙ(NHtBu), in the gas", "what_changes": "the number of F ligands, n", "about": "These values are gathered from the members' own records, and the series may have further members that aren't given here. A pair of members is compared in the methods that have both. The methods disagree on it if two put it in opposite orders, each by more than any stated margin, and it's otherwise too close to tell if one is within that margin. Signs are counted likewise. A percentage is null where the mean size is within the margin. Agreement between methods doesn't show that they're right.", "quantities": [{"quantity": "the threshold at 0 K of dissociative attachment, with the electron on what is lost, in eV", "methods_and_checks": ["A threshold is the least energy that an electron has to bring for the parts at rest, with no barrier or resonance calculated, and a negative one means that the step gives out energy. Single points in PySCF, in a triple-zeta basis with diffuse functions (quadruple zeta for CCSD(T)), on ωB97X-D3(BJ) structures, with a shared spin–orbit shift and, unless the value is vertical, zero-point energy. A member may never have been made. Each ion has the lowest form that any start reached. Other isomers weren't searched for, and may lie lower. Thresholds of attachment aren't checked against measurements."], "members": [{"member": "e⁻ + Si(NHtBu) → Si + NHtBu⁻", "ωB97M-V": 3.47, "PBE0-D3(BJ)": 3.53, "r²SCAN-D4": 3.44, "B2GP-PLYP-D3(BJ)": 3.46, "CCSD(T)": 3.36}, {"member": "e⁻ + SiF2(NHtBu) → SiF2 + NHtBu⁻", "ωB97M-V": 1.42, "PBE0-D3(BJ)": 1.82, "r²SCAN-D4": 1.86, "B2GP-PLYP-D3(BJ)": 1.66, "CCSD(T)": 1.51}, {"member": "e⁻ + SiF3(NHtBu) → SiF3 + NHtBu⁻", "ωB97M-V": 4.21, "PBE0-D3(BJ)": 4.07, "r²SCAN-D4": 3.92, "B2GP-PLYP-D3(BJ)": 4.12, "CCSD(T)": 4.11}], "agreement": {"margin": 0.05, "all methods": {"on_each_member's_sign": {"agree": 3, "disagree": 0}, "on_each_pair's_order": {"agree": 3, "disagree": 0}}, "PBE0-D3(BJ) against ωB97M-V": {"on_each_member's_sign": {"agree": 3, "disagree": 0}, "on_each_pair's_order": {"agree": 3, "disagree": 0}, "mean_difference": 0.107, "mean_absolute_difference_as_percent_of_the_mean_size": 6.6, "mean_absolute_difference_in_changes_between_members_as_percent_of_their_mean_size": 19.4}, "r²SCAN-D4 against ωB97M-V": {"on_each_member's_sign": {"agree": 3, "disagree": 0}, "on_each_pair's_order": {"agree": 3, "disagree": 0}, "mean_difference": 0.04, "mean_absolute_difference_as_percent_of_the_mean_size": 8.4, "mean_absolute_difference_in_changes_between_members_as_percent_of_their_mean_size": 26.2}, "B2GP-PLYP-D3(BJ) against ωB97M-V": {"on_each_member's_sign": {"agree": 3, "disagree": 0}, "on_each_pair's_order": {"agree": 3, "disagree": 0}, "mean_difference": 0.0467, "mean_absolute_difference_as_percent_of_the_mean_size": 3.7, "mean_absolute_difference_in_changes_between_members_as_percent_of_their_mean_size": 11.8}, "CCSD(T) against ωB97M-V": {"on_each_member's_sign": {"agree": 3, "disagree": 0}, "on_each_pair's_order": {"agree": 3, "disagree": 0}, "mean_difference": -0.04, "mean_absolute_difference_as_percent_of_the_mean_size": 3.3, "mean_absolute_difference_in_changes_between_members_as_percent_of_their_mean_size": 7.2}}}, {"quantity": "the threshold at 0 K of dissociative ionisation, in eV", "methods_and_checks": ["A threshold is the least energy that an electron has to bring for the parts at rest, with no barrier or resonance calculated, and a negative one means that the step gives out energy. Single points in PySCF, in a triple-zeta basis with diffuse functions (quadruple zeta for CCSD(T)), on ωB97X-D3(BJ) structures, with a shared spin–orbit shift and, unless the value is vertical, zero-point energy. A member may never have been made. Each ion has the lowest form that any start reached. Other isomers weren't searched for, and may lie lower. The check that follows covers only the members that are marked as within it. On 16 measured thresholds of dissociative ionisation (of halomethanes, three hydrides and three carbonyls), ωB97M-V is off by a mean of 0.25 eV (2.1%), which passes the limit of 3% that was set beforehand, as do its trends."], "members": [{"member": "e⁻ + Si(NHtBu) → Si⁺ + NHtBu + 2 e⁻", "ωB97M-V": 12.1, "PBE0-D3(BJ)": 12.33, "r²SCAN-D4": 12.37, "B2GP-PLYP-D3(BJ)": 12.18, "CCSD(T)": 12.29}, {"member": "e⁻ + SiF2(NHtBu) → SiF2⁺ + NHtBu + 2 e⁻", "ωB97M-V": 12.95, "PBE0-D3(BJ)": 13.04, "r²SCAN-D4": 12.93, "B2GP-PLYP-D3(BJ)": 13.03, "CCSD(T)": 13.09}, {"member": "e⁻ + SiF3(NHtBu) → SiF3⁺ + NHtBu + 2 e⁻", "ωB97M-V": 13.95, "PBE0-D3(BJ)": 13.91, "r²SCAN-D4": 13.8, "B2GP-PLYP-D3(BJ)": 13.96, "CCSD(T)": 14.0}], "agreement": {"margin": 0.05, "all methods": {"on_each_member's_sign": {"agree": 3, "disagree": 0}, "on_each_pair's_order": {"agree": 3, "disagree": 0}}, "PBE0-D3(BJ) against ωB97M-V": {"on_each_member's_sign": {"agree": 3, "disagree": 0}, "on_each_pair's_order": {"agree": 3, "disagree": 0}, "mean_difference": 0.0933, "mean_absolute_difference_as_percent_of_the_mean_size": 0.9, "mean_absolute_difference_in_changes_between_members_as_percent_of_their_mean_size": 14.6}, "r²SCAN-D4 against ωB97M-V": {"on_each_member's_sign": {"agree": 3, "disagree": 0}, "on_each_pair's_order": {"agree": 3, "disagree": 0}, "mean_difference": 0.0333, "mean_absolute_difference_as_percent_of_the_mean_size": 1.1, "mean_absolute_difference_in_changes_between_members_as_percent_of_their_mean_size": 22.7}, "B2GP-PLYP-D3(BJ) against ωB97M-V": {"on_each_member's_sign": {"agree": 3, "disagree": 0}, "on_each_pair's_order": {"agree": 3, "disagree": 0}, "mean_difference": 0.0567, "mean_absolute_difference_as_percent_of_the_mean_size": 0.4, "mean_absolute_difference_in_changes_between_members_as_percent_of_their_mean_size": 3.8}, "CCSD(T) against ωB97M-V": {"on_each_member's_sign": {"agree": 3, "disagree": 0}, "on_each_pair's_order": {"agree": 3, "disagree": 0}, "mean_difference": 0.127, "mean_absolute_difference_as_percent_of_the_mean_size": 1.0, "mean_absolute_difference_in_changes_between_members_as_percent_of_their_mean_size": 7.6}}}, {"quantity": "the threshold at 0 K of dissociative attachment, with the electron on what remains, in eV", "methods_and_checks": ["A threshold is the least energy that an electron has to bring for the parts at rest, with no barrier or resonance calculated, and a negative one means that the step gives out energy. Single points in PySCF, in a triple-zeta basis with diffuse functions (quadruple zeta for CCSD(T)), on ωB97X-D3(BJ) structures, with a shared spin–orbit shift and, unless the value is vertical, zero-point energy. A member may never have been made. Each ion has the lowest form that any start reached. Other isomers weren't searched for, and may lie lower. Thresholds of attachment aren't checked against measurements."], "members": [{"member": "e⁻ + Si(NHtBu) → Si⁻ + NHtBu", "ωB97M-V": 2.93, "PBE0-D3(BJ)": 2.69, "r²SCAN-D4": 2.55, "B2GP-PLYP-D3(BJ)": 2.93, "CCSD(T)": 2.77}, {"member": "e⁻ + SiF2(NHtBu) → SiF2⁻ + NHtBu", "ωB97M-V": 1.95, "PBE0-D3(BJ)": 1.98, "r²SCAN-D4": 1.99, "B2GP-PLYP-D3(BJ)": 2.12, "CCSD(T)": 2.07}, {"member": "e⁻ + SiF3(NHtBu) → SiF3⁻ + NHtBu", "ωB97M-V": 2.4, "PBE0-D3(BJ)": 2.39, "r²SCAN-D4": 2.4, "B2GP-PLYP-D3(BJ)": 2.54, "CCSD(T)": 2.54}], "agreement": {"margin": 0.05, "all methods": {"on_each_member's_sign": {"agree": 3, "disagree": 0}, "on_each_pair's_order": {"agree": 3, "disagree": 0}}, "PBE0-D3(BJ) against ωB97M-V": {"on_each_member's_sign": {"agree": 3, "disagree": 0}, "on_each_pair's_order": {"agree": 3, "disagree": 0}, "mean_difference": -0.0733, "mean_absolute_difference_as_percent_of_the_mean_size": 3.8, "mean_absolute_difference_in_changes_between_members_as_percent_of_their_mean_size": 27.6}, "r²SCAN-D4 against ωB97M-V": {"on_each_member's_sign": {"agree": 3, "disagree": 0}, "on_each_pair's_order": {"agree": 3, "disagree": 0}, "mean_difference": -0.113, "mean_absolute_difference_as_percent_of_the_mean_size": 5.8, "mean_absolute_difference_in_changes_between_members_as_percent_of_their_mean_size": 42.9}, "B2GP-PLYP-D3(BJ) against ωB97M-V": {"on_each_member's_sign": {"agree": 3, "disagree": 0}, "on_each_pair's_order": {"agree": 3, "disagree": 0}, "mean_difference": 0.103, "mean_absolute_difference_as_percent_of_the_mean_size": 4.3, "mean_absolute_difference_in_changes_between_members_as_percent_of_their_mean_size": 17.3}, "CCSD(T) against ωB97M-V": {"on_each_member's_sign": {"agree": 3, "disagree": 0}, "on_each_pair's_order": {"agree": 3, "disagree": 0}, "mean_difference": 0.0333, "mean_absolute_difference_as_percent_of_the_mean_size": 5.8, "mean_absolute_difference_in_changes_between_members_as_percent_of_their_mean_size": 30.6}}}]}